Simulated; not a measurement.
{"step": "Si2Cl6* → SiCl2SiCl3* + Cl*", "face": "CoSi₂(111)", "about": "Part of a network of reactions for the thermal atomic layer deposition of CoSi2 on itself. The slab was cut from the crystal at rev-vdW-DF2's lattice (a = 5.349 Å), and is 10.7 Å thick, with its lowest 50% of atoms held and Si outermost. In rev-vdW-DF2 it had the lowest surface energy of 18 endings of 9 low-index faces that aren't polar, each in its smallest cell, at chemical potentials midway between those of the film's equilibria with its two neighbouring solids. In rev-vdW-DF2's tests of this slab with Cl, CO and an adatom, a finer k-mesh than the energies' moved an energy of adsorption by up to 0.02 eV (1.6%), a wider cell (where the site was the same) by 0.01 eV (1.2%), and more held layers by 0.09 eV (7.5%), where the percentages are of those energies' mean size.", "method": "Plane-wave PAW DFT in our DFT code. rev-vdW-DF2 made the structures and vibrations, from starts that learned potentials proposed, and r²SCAN+rVV10, optB88-vdW and RPBE are single points on those structures. optB88-vdW is close kin to rev-vdW-DF2, so their agreement shows little, and RPBE has no dispersion, so it binds large fragments too weakly. A star marks what is adsorbed. Each fragment is alone in its cell on a clean face, where a film that grows is crowded and rough. Energies are electronic, with no zero-point energy unless they say so. The slab is Co36Si72, with its lowest 54 atoms held, in a cell of 1.12 nm² by 30 Å, with a dipole correction. Its k-mesh is 2×2 shifted for structures and 3×3 shifted for energies, which are extrapolated from a Gaussian smearing of 0.2 eV. Each energy had a search for lower electronic states. rev-vdW-DF2's also tested for a magnet, and the other methods have spin only where it found one. Wavenumbers are with the slab held still, so by the reduced mass the stretch of a bond to one of its atoms is too low, by up to about half where that atom is much the lighter. Reactants and products are each at their lowest found, and apart, from runs that aren't among those timed here. For a metal complex that any cycle doses, a whole silane, H2, O2, O3 and N2O, that is only among the forms in which it lands from the gas. Free molecules and solids were relaxed in rev-vdW-DF2 too, in cells and meshes of their own, and each method has one cutoff for them and the slab. Atoms count as bonded within 1.22 times the sum of their covalent radii plus 0.1 Å, and hollows of different stacking aren't told apart.", "search": "The learned potential PET-MAD began 18 scans and 40 guesses with the bonds half made, and refined the lowest, which it also tried at 24 other places. Another learned potential climbed from 32 copies of the lowest tops. DFT tried 4 of the lowest paths, and a lower one may exist. Moves between sites and conformers are taken to be faster than the step. One calculator jumped between all these structures, which is the likely cause of any warning on its trajectory's energy.", "known_errors": ["Against 15 barriers of small molecules on Ru, Rh, Ir and NiAl, derived from measurements (three are those of functionals that match molecular beams, one of them RPBE), the mean absolute error was 0.41 eV (46% of the mean size) in rev-vdW-DF2, 0.50 (55%) in r²SCAN+rVV10, 0.35 (39%) in optB88-vdW and 0.16 (18%) in RPBE. On average rev-vdW-DF2 put the 7 from the gas 0.56 eV (77%) too low, the 5 splittings on the surface 0.29 eV (31%) too low and the 3 recombinations 0.28 eV (22%) too high. In rev-vdW-DF2, 29 differences between them of over 0.2 eV (0.87 on average) were 58% off, and 86% had the right sign. So rev-vdW-DF2 missed our pass mark (0.2 eV and 25%, with differences under 50% off and 85% right in sign). RPBE met it. Trends between faces are barely tested. No measured case had a halogen, a precursor or a large ligand, or was on Mo or a silicide.", "A random 162 steps were searched again on PET-MAD alone, about three times as hard and from another seed. In rev-vdW-DF2 its top was over 0.1 eV lower (about 14% of a typical barrier) in 24, and that much higher in 11. Only 10 of the lower ones were converged saddles that lead to the products, and those were at most 0.5 eV lower.", "As a test of the program alone, VASP made r²SCAN+rVV10 single points on the same structures for 1099 steps of smaller fragments without spin. Its barriers differed from our DFT code's by a mean 0.004 eV (0.6% of their mean size), and by at most 0.03."], "outcome": "The top is a saddle that was converged on DFT's forces, with a negative curvature along its mode. DFT relaxations from its two sides gave the structures before and after it. Those could stop at 0.05 eV/Å, so either may be a shelf and no true minimum.", "top_above_the_reactants_eV": {"rev-vdW-DF2": 0.85, "r²SCAN+rVV10": 0.83, "optB88-vdW": 0.93, "RPBE": 1.33, "range": "0.50 eV, 51% of their mean size (0.10 eV without RPBE)"}, "top_above_the_free_molecule_eV": {"rev-vdW-DF2": 0.36, "r²SCAN+rVV10": 0.32, "optB88-vdW": 0.28, "RPBE": 1.71, "range": "1.43 eV, 214% of their mean size (0.08 eV without RPBE)", "signs": "agree"}, "reaction_energy_eV": {"rev-vdW-DF2": -0.92, "r²SCAN+rVV10": -1.08, "optB88-vdW": -0.78, "RPBE": -0.27, "range": "0.81 eV, 106% of their mean size (0.30 eV without RPBE)", "signs": "agree"}, "rates": {"about": "By transition-state theory, at kT/h over the highest in free energy of the top and the two sides, with no tunnelling, diffusion or count of equivalent paths. Where two fragments meet, a constant is per site, and is to be multiplied by both coverages. The adsorbate's atoms vibrate harmonically on a rigid slab, with imaginary modes and those under 50 cm⁻¹ raised to that, which understates the entropy of what is loosely bound.", "°C": [200, 300, 400], "forward": {"rev-vdW-DF2_zero_point_change_to_the_top_eV": -0.03, "rev-vdW-DF2_prefactor_over_the_top_at_300_°C_per_s": "2.2e+12", "log10_rate_constant_per_s": {"rev-vdW-DF2": [3.6, 5.2, 6.2], "r²SCAN+rVV10": [3.7, 5.3, 6.3], "optB88-vdW": [2.7, 4.4, 5.6], "RPBE": [-1.6, 0.9, 2.6], "range": [5.3, 4.4, 3.7], "range_without_RPBE": [1.0, 0.9, 0.7]}}, "backward": {"rev-vdW-DF2_zero_point_change_to_the_top_eV": -0.01, "rev-vdW-DF2_prefactor_over_the_top_at_300_°C_per_s": "5.5e+12", "log10_rate_constant_per_s": {"rev-vdW-DF2": [-6.1, -2.8, -0.5], "r²SCAN+rVV10": [-7.6, -4.1, -1.6], "optB88-vdW": [-5.4, -2.3, 0.0], "RPBE": [-4.3, -1.3, 0.8], "range": [3.3, 2.8, 2.4], "range_without_RPBE": [2.2, 1.8, 1.6]}}, "from_the_gas": {"about": "Of an ideal gas that is trapped at every collision, and then either leaves or takes this step, on 15 sites a nm².", "collisions_per_site_and_s_at_10_Pa": [4900.0, 4500.0, 4100.0], "log10_chance_per_collision": {"rev-vdW-DF2": [-8.9, -8.0, -7.4], "r²SCAN+rVV10": [-8.5, -7.8, -7.2], "optB88-vdW": [-8.1, -7.4, -6.9], "RPBE": [-23.3, -19.9, -17.5], "range": [15.2, 12.5, 10.6], "range_without_RPBE": [0.8, 0.6, 0.5]}}}, "in_rev-vdW-DF2": {"apart": {"Si2Cl6*": "no bond to the slab", "Cl*": "Cl to 1 Co and 1 Si", "SiCl2SiCl3*": "Si to 1 Co and 1 Si"}, "along_the_path": {"before": {"eV_against_the_top_on_the_structures_mesh": -0.87, "parting_Si5–Cl6_Å": 2.05, "bonded": "no bond to the slab"}, "top": {"eV_against_the_top_on_the_structures_mesh": 0.0, "parting_Si5–Cl6_Å": 2.25, "bonded": "Cl to 1 Co"}, "after": {"eV_against_the_top_on_the_structures_mesh": -1.29, "parting_Si5–Cl6_Å": 3.46, "bonded": "Si to 1 Si; Cl to 1 Co and 1 Si"}}, "at_the_top": {"bonds_to_the_slab_Å": {"Cl6–Co(s)": [2.36]}, "own_bonds_Å": {"Cl1–Si2": 2.05, "Si2–Cl3": 2.06, "Si2–Cl4": 2.06, "Si2–Si5": 2.38, "Si5–Cl6": 2.25, "Si5–Cl7": 2.1, "Si5–Cl8": 2.06}, "bader_charge_e": -0.28, "bader_charges_e": {"Cl1": -0.7, "Si2": 2.13, "Cl3": -0.73, "Cl4": -0.73, "Si5": 1.81, "Cl6": -0.62, "Cl7": -0.7, "Cl8": -0.72}, "work_function_eV": {"clean": 5.15, "with_it": 5.26}, "d_band_centre_of_the_bonded_atoms_when_clean_eV": -1.26, "largest_move_of_a_slab_atom_Å": 0.22, "wavenumbers_cm-1": "62i 18 23 34 43 51 56 66 94 102 120 132 148 169 182 200 242 258 363 435 495 541 555 562", "structure_Å": "Cl1 0.00 0.00 5.77; Si2 0.19 0.30 3.76; Cl3 -0.83 -1.22 2.82; Cl4 -0.64 2.12 3.29; Si5 2.48 0.27 3.10; Cl6 3.88 1.54 1.88; Cl7 3.19 1.20 4.84; Cl8 3.23 -1.65 3.17; Co(s) 3.80 1.33 -0.46"}}, "notes": ["Si2Cl6* is taken as it lands from the gas, with no full bond from its Si to the slab. A form with one may be much lower, and may be the one in which it lands on another face.", "In RPBE the reactant lies above the free molecule at this structure, so that method's rates here mean little."], "run_times": ["a search for a fragment's poses with the learned potential PET-MAD (116 atoms): 670 s on 16 vCPUs (AMD EPYC).", "a search for a step's saddles with the learned potential PET-MAD (116 atoms): 1,938 s on 16 vCPUs (AMD EPYC).", "rev-vdW-DF2 search for a saddle and its ends in our DFT code, with the learned potential PET-MAD choosing the steps, 2 runs (116 atoms): 690 to 1,590 s each on 16 vCPUs (AMD EPYC).", "rev-vdW-DF2 relaxation of a slab in our DFT code (108 atoms): 32 s on 16 vCPUs (AMD EPYC).", "rev-vdW-DF2 single point on a slab in our DFT code, with a search for lower electronic states, 3 runs (108 to 116 atoms): 27 to 433 s each on 16 vCPUs (AMD EPYC).", "r²SCAN+rVV10 single point on a slab in our DFT code, with a search for lower electronic states, 2 runs (108 to 116 atoms): 159 to 253 s each on 16 vCPUs (AMD EPYC).", "optB88-vdW single point on a slab in our DFT code, with a search for lower electronic states, 2 runs (108 to 116 atoms): 43 to 95 s each on 16 vCPUs (AMD EPYC).", "RPBE single point on a slab in our DFT code, with a search for lower electronic states, 2 runs (108 to 116 atoms): 38 to 76 s each on 16 vCPUs (AMD EPYC).", "searches for saddles and their ends with a learned potential, and not DFT (116 atoms): 26 s on one shared H100.", "rev-vdW-DF2 force constants of an adsorbate by finite differences in our DFT code, 2 runs (116 atoms): 553 to 606 s each on 16 vCPUs (AMD EPYC)."]}